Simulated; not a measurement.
{"formula": "Zr", "space_group": "P6_3/mmc", "property": "relaxed structure and ground state", "method": {"name": "MS2", "program": "VASP 6.6.1", "in_general": "The crystal is relaxed with density functional theory in VASP, a plane-wave PAW code, using MS2, a meta-GGA functional, with spin. DFT starts from a learned potential's guess (PET-MAD or PET-OMat) where that lies near the starting structure, and from the starting structure too where the guess goes far. A few collinear magnetic orders are tried wherever a moment survives, and the relaxation keeps the starting symmetry unless such an order lowers it. All this is at 0 K, for perfectly ordered crystals, without zero-point energy, spin–orbit coupling, a Hubbard U or long-range dispersion forces. VASP gives the energies, forces and stresses, and our own optimiser moves the atoms and the cell, with the stress corrected for the finite cutoff. In our tests, runs on one structure settled in states up to 0.17 eV per atom apart, and volumes were up to 8% too small."}, "values": {"volume_Å3_per_atom": 23.23, "density_g_per_cm3": 6.52, "formation_energy_eV_per_atom": 0.0, "band_gap_eV": 0.0, "magnetic_order": "none"}, "structure": {"cell": {"a": 3.229, "c": 5.144}, "sites": [["Zr", "2c", "1/3", "2/3", 0.25]], "relaxed_in": "MS2", "starting_structure": "a measured one from the Crystallography Open Database", "before_relaxation": {"space_group": "P6_3/mmc", "cell": {"a": 3.232, "c": 5.147}, "sites": [["Zr", "2c", "1/3", "2/3", 0.25]]}}, "measured": ["Measured at an unlisted temperature: a = 3.232 Å and c = 5.147 Å (Wyckoff, Crystal Structures, volume 1, 1963; COD 9008523). The relaxed volume is 0.2% smaller."], "notes_on_the_results": {"notes": ["Relaxed Zr: space group P6_3/mmc, 2 atoms in the primitive cell, 23.23 Å³ per atom, 6.52 g/cm³", "Neighbours: Zr has 12 Zr (6 at 3.18 and 6 at 3.23 Å) [anticuboctahedron].", "Formation energy: 0.000 eV per atom, from hcp Zr (space group P6_3/mmc).", "Magnetism: no moments. No lower state came from starting with parallel or opposed spins.", "Band gap (MS2): none, so it is a metal. The density of states at the Fermi level, averaged over about 0.1 eV, is 0.81 per eV per atom."]}, "run_times": {"this_calculation": ["VASP, MS2 single point, 6 runs (light settings): from 29 s (2 atoms, 144 k-points, spin-polarised) to 4.5 min (4 atoms, 576 k-points, spin-polarised) on 4 vCPUs, summing to 11 min.", "The learned potential PET-OMat, finite-difference Hessian to precondition DFT's relaxation, 2 runs (2 atoms): 9 to 12 s each on 4 vCPUs.", "VASP, MS2 relaxation (2 atoms, 1,152 k-points, 3 steps): 74 s on 4 vCPUs (Intel Xeon).", "VASP, MS2 relaxation (2 atoms, 3,179 k-points, 3 steps): 82 s on 16 vCPUs (AMD EPYC).", "VASP, MS2 single point with band energies (2 atoms, 1,152 k-points, bands at 188 k-points): 87 s on 4 vCPUs (Intel Xeon).", "Together these used 80 vCPU-minutes."]}}